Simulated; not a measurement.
{"formula": "Sb2Te", "space_group": "P-3m1", "property": "dilute substitutional solute", "of": {"solute": "Cu"}, "method": {"name": "r²SCAN+rVV10 supercell, relaxed in a fixed cell and corrected for its strain", "program": "dft", "known_error": "In pure non-magnetic metals, plain r²SCAN missed 22 measured heats of solution by 0.13 eV on average and up to 0.5, 32 changes of volume by 0.6 Å³ and up to 3.8, with transition metals' the worst, and 18 bindings with a vacancy by 0.07 eV and up to 0.2, and all three heats at saturation were 0.3 to 0.7 eV too high; no compound was checked."}, "notes": ["One atom of Cu took the place of one of Sb or Te in a supercell of 63 atoms that repeats every 11.4 Å, and the atoms were relaxed in the fixed cell. Each of five unlike sites was calculated.", "An element's sites are numbered in the order in which the structure lists them.", "The values leave out spin–orbit coupling."], "caution": "Some of these results are doubtful; see the notes after them.", "values": {"replaces": "Sb", "site": ["Sb", "2d", "1/3", "2/3", 0.11], "heat_of_solution_from_its_element_eV": 0.07, "chemical_potential_of_the_replaced_atom_for_that_heat_from_its_element_eV": 0.0, "heat_of_solution_at_saturation_eV": 0.07, "change_of_volume_Å3_per_solute_atom": -13.7}, "structure": {"cell": {"a": 4.31, "c": 17.787}, "sites": [["Sb", "2c", 0, 0, 0.3489], ["Sb", "2d", "1/3", "2/3", 0.11], ["Sb", "2d", "1/3", "2/3", 0.4343], ["Te", "1a", 0, 0, 0], ["Te", "2d", "1/3", "2/3", 0.7948]], "relaxed_in": "r²SCAN+rVV10", "starting_structure": "a calculated one from the Materials Project"}, "ground_state": {"method": "r²SCAN+rVV10", "program": "dft", "energy_above_hull_meV_per_atom": 6, "magnetic_order": "none"}, "notes_on_the_results": {"notes": ["Its heat of solution on Sb2 is 0.07 eV, counted from fcc Cu (space group Fm-3m). That is for the growth of the host that favours the solute most, with a chemical potential, counted from the element at 0 K, of 0.00 eV for Sb, in equilibrium with elemental Sb. The heat would be 1.24 eV on Sb1, 1.30 eV on Te1, 1.45 eV on Te2 and 1.48 eV on Sb3, in the growth that favours each. None of the compounds of Cu that were calculated would form first in that growth, so the heat at saturation is the same. The higher the heat at saturation, the less dissolves.", "With the Cu on Sb2, relaxing moves the nearest atoms: 6 Te by 0.06 Å inwards on average. The Cu ends 1.00 Å off the site, and as nearest neighbours has 3 Te at 2.52 Å. By the cell's stress and the host's bulk modulus, each atom of Cu would shrink the crystal by 13.7 Å³, or 43% of a mean atom's volume. For the fixed cell's strain, 0.01 eV has been taken off its energy there. The solute is set against the supercell relaxed without it, which lies 0.02 eV above the undistorted crystal. The Cu has next to no moment.", "On Sb1 the Cu would change the volume by −13.9 Å³, ends 0.58 Å off the site, and has 3 Sb at 2.54 Å. On Te2 it would change the volume by −25.4 Å³, and has 6 Sb at 2.63 to 3.19 Å. On Sb3 it would change the volume by −16.6 Å³, ends 0.50 Å off the site, and has 3 Sb at 2.54 Å.", "With the Cu on Te1, a check fails. It seems to shift the Fermi level of so small a supercell, which can make its energy far too high. That bears only on a much dearer site's figure.", "No site between the atoms was calculated. Each cell was relaxed again after the Cu had been pushed 0.3 Å off its place, so that no symmetry could hold it. That gained no more than 0.02 eV. A lower form may still have been missed. Zero-point motion and the entropy of vibrations are left out.", "Only the neutral solute was calculated. The host's bands only touch or overlap slightly, so the real crystal may have a gap, and a charged solute may then cost less.", "The remaining notes are on the crystal's structure and ground state.", "The ground state's bands, in r²SCAN+rVV10, touch or overlap only slightly, and that functional can close a real gap."]}, "run_times": {"this_property": ["Choice of a supercell: 4 s on 16 vCPUs (Intel Xeon).", "r²SCAN+rVV10 single point, 3 runs (9 atoms, 168 k-points): 12 to 13 s each on 4 vCPUs (AMD EPYC), summing to 38 s.", "r²SCAN+rVV10 single point, 15 runs (63 atoms): from 40 s (24 k-points) to 86 s (9 k-points, spin-polarised) on 16 vCPUs, summing to 16 min.", "r²SCAN+rVV10 relaxation in a fixed cell, 15 runs (63 atoms, 9 k-points): from 45 s (7 steps) to 2.5 min (9 steps) on 16 vCPUs (AMD EPYC), summing to 22 min.", "Together these used 10 vCPU-hours.", "Its runs, timed or not, include those on the perfect crystal, but not any shared ones behind its elements' energies and its competing phases."]}}